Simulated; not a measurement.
{"formula": "Ti3Sb", "space_group": "I4/mcm", "property": "Mössbauer parameters", "of": {"nucleus": "121Sb"}, "method": {"name": "r²SCAN", "program": "dft", "known_error": "In our tests its isomer shifts missed 16 measured ones by 0.5 mm/s on average, and its quadrupole couplings missed 83 measured ones of various elements, three of them Sb's, by 10% in the median."}, "notes": ["The parameters are for atoms at rest. Velocities are for the γ ray of 37.13 keV. The coupling is eQVzz, for the ground level's tabulated quadrupole moment Q of −543 mb (Stone, IAEA, INDC(NDS)-0833, 2021).", "The hyperfine field rests on the calculated magnetic order, leaves out its orbital and dipolar parts, and isn't given as a value. At Sb in Pd₂MnSb it was 15% too large (Phys. Rev. C 13, OSTI 7362589).", "The isomer shift is against InSb, from the density at the nucleus by a straight line that is fitted to the measured shifts of 16 sites. In our tests that line put InSb itself at +0.47 mm/s, and not at zero. How well it ranks similar crystals hasn't been tested.", "Spin–orbit coupling is left out, which can move the gradients at and beside Sb. In our tests it moved some heavy elements' by next to nothing, and Bi's in Bi₂Se₃ by over half.", "The gradients are those of the magnetic state, whose order, uneven filling of the orbitals or slight distortion can give a site a gradient or an asymmetry that the structure's symmetry forbids.", "Where the asymmetry is near 1, the signs and Vzz's axis say little.", "The remaining notes are on the crystal's structure and ground state.", "A real form can lie above another if it is made at high pressure or temperature. DFT can also misrank two forms, as r²SCAN puts rutile above anatase, and hcp Co above bcc."], "caution": "The crystal's structure or ground state is in some doubt; see the notes after the results.", "structure": {"cell": {"a": 10.545, "c": 5.236}, "sites": [["Ti", "4a", 0, 0, 0.25], ["Ti", "4b", 0, 0.5, 0.25], ["Ti", "16k", 0.0761, 0.2161, 0], ["Sb", "8h", 0.1623, 0.6623, 0]], "relaxed_in": "r²SCAN", "starting_structure": "a calculated one from the Materials Project"}, "values": {"sites": {"Sb": {"isomer_shift_mm_per_s": 2.08, "quadrupole_coupling_mm_per_s": 5.55, "Vzz_1e21_V_per_m2": -12.7, "asymmetry": 0.88, "Vzz_axis": "at right angles to c", "contact_hyperfine_field_T": null}}}, "ground_state": {"method": "r²SCAN", "program": "dft", "energy_above_hull_meV_per_atom": 78, "magnetic_order": "antiferromagnetic", "kind_of_order_is_decided_in_this_method": false}, "notes_on_the_results": {"notes": ["At Sb the calculation gives a contact hyperfine field of size 3.8 T.", "By Löwdin's projections, Sb's valence shell holds 1.54 s and 3.90 p electrons, of which the p orbital along the axis of Vzz holds 1.34 electrons, and the two across it 1.28 each on average. These counts move charge from anions to cations, so they compare only between sites with like neighbours, and to about 0.03 electron. In our tests an imbalance of under 0.2 electron followed the gradient poorly. In a few test crystals an s electron was worth about −19 mm/s of shift, and a p electron +1.", "The remaining notes are on the crystal's structure and ground state.", "The crystal lies 78 meV per atom above another structure of this formula, a measured one (COD 1531827) in space group Pm-3n.", "The magnetic order is undecided, since the lowest states are too close to rank with confidence. Only some starts reach its moments, and DFT often gives such a metal moments that the real one lacks, so this one's may not be real."]}, "run_times": {"this_property": ["r²SCAN single point with electric field gradients, 2 runs (32 atoms, spin-polarised): 45 s (90 k-points) and 67 s (180 k-points) on 16 vCPUs (AMD EPYC).", "r²SCAN single point (32 atoms, 160 k-points, spin-polarised): 87 s on 16 vCPUs (AMD EPYC).", "Together these used 53 vCPU-minutes."]}}